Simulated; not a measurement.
{"formula": "Ho2MgSe4", "space_group": "Fd-3m", "property": "orbital make-up of the electronic states", "method": {"name": "r²SCAN+rVV10, with Löwdin's projections of the states", "program": "our DFT code", "known_error": "In our tests on 61 crystals, our DFT code and VASP agreed within 0.05 eV on a centre and 1 point on a share nine times in ten, but another choice of orbitals often changes a share by 10 to 60% of itself, and typically moves a centre by 0.1 eV, or by 0.3 for an early metal's d and 0.7 for a metal's p."}, "notes": ["Our DFT code projects the states on free atoms' orbitals, made orthogonal by Löwdin's method, and our own script averages over energy, so counts and shares are approximate.", "A shell's centre is the mean energy of the middle 80% of its filled states, over all its element's atoms, and its marks are the means around their 10% and 90% points. Its count includes its share of the bonds, so a formally empty shell has one too.", "Energies are from the valence-band top, and states are counted down to −17 eV. A shell may have gaps between its marks, so its centre is a mean and needn't be a level. Weight in a distant band can pull a mark far out, and the centre too.", "The shares of the highest filled and the lowest empty state are means over any states that are degenerate with them. Those within 0.3 eV can differ, since a flatter band nearby can outweigh that state.", "The rest of the states lies in shells that aren't named, such as most elements' outer s, or in no orbital, as between the atoms. Most metals' empty p shells aren't projected on, so their neighbours' counts and shares take in part of that weight.", "The d shell of Ho is wide enough to take in part of the neighbours' states, so its weight in the filled states can be too high.", "These states are calculated without spin–orbit coupling, which would split Se 4p.", "The remaining notes are on the crystal's structure and ground state.", "Ho is calculated as trivalent, with its 4f electrons held in the core, so their moment and levels are left out. Its PAW file is pslibrary's, regenerated with an added f projector that was set by agreement with VASP.", "The gap in r²SCAN+rVV10 is typically 20 to 30% too narrow, by our tests."], "caution": "The crystal's structure or ground state is in some doubt; see the notes after the results.", "values": {"filled_shells": {"Ho 5d": {"electrons_per_atom": 1.8, "centre_eV": null, "lower_mark_eV": null, "upper_mark_eV": -1.1}, "Se 4p": {"electrons_per_atom": 4.9, "centre_eV": -1.8, "lower_mark_eV": -3.2, "upper_mark_eV": -0.6}}, "shares_within_0.3_eV_of_the_valence_band_top_percent": {"Se 4p": 95, "Ho 5d": 3, "the rest": 2}, "shares_within_0.3_eV_of_the_conduction_band_bottom_percent": {"Ho 5d": 65, "Se 4p": 6, "the rest": 29}, "shares_of_the_highest_filled_state_percent": {"Se 4p": 99, "the rest": 1}, "shares_of_the_lowest_empty_state_percent": {"Ho 5d": 65, "Se 4p": 3, "the rest": 32}}, "structure": {"origin_choice": 2, "cell": {"a": 11.526}, "sites": [["Ho", "16c", 0, 0, 0], ["Mg", "8b", 0.375, 0.375, 0.375], ["Se", "32e", 0.2455, 0.2455, 0.2455]], "relaxed_in": "r²SCAN+rVV10", "starting_structure": "a calculated one from the Materials Project"}, "ground_state": {"method": "r²SCAN+rVV10", "program": "our DFT code", "energy_above_hull_meV_per_atom": 6, "magnetic_order_without_4f_moments": "none"}, "notes_on_the_results": {"notes": ["Part of Ho 5d lies far down, among the s bands, which pull its lower mark down to −11.5 eV, and can pull its centre too, which comes out at −2.99 eV, so neither is given as a value.", "The remaining notes are on the crystal's structure and ground state.", "Learned potentials relaxed some other structures of this formula and put them higher, and DFT didn't calculate them, so one may still be lower."]}, "run_times": {"this_property": ["Our DFT code, r²SCAN+rVV10 single point with density of states (14 atoms, 4×4×4 k-mesh, 9×9×9 k-mesh for the density of states): 17 s on 16 vCPUs (AMD EPYC)."]}}